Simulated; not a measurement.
{"formula": "Rb2PaI2Br4", "space_group": "I4/mmm", "property": "band gap", "method": {"name": "HSE06, without phonons or spin–orbit coupling", "program": "dft", "known_error": "We have no test on such magnets, and in our tests on four magnetic dioxides of actinides HSE06 missed the measured gap by 0.3 eV on average."}, "notes": ["Whether the gap is direct is judged in the zone of the magnetic cell, which is twice as large as the crystal's primitive cell and folds its bands.", "Spin–orbit coupling, which is left out, splits a partly filled f shell, and may change this gap markedly.", "The remaining notes are on the crystal's structure and ground state.", "Few compounds of Pa have been made, so a missing competing phase is likelier than usual.", "A partly filled 5f shell has several states in r²SCAN, and a calculation can end in one that is up to 0.1 eV per atom above the lowest, with another gap and another ranking of the magnetic orders.", "r²SCAN puts the filled 5f levels of protactinium too high and the empty ones too low, so the real gap may be much wider than r²SCAN's, as it was by 1.5 to 2 eV in our tests of three dioxides.", "r²SCAN+rVV10 can choose the wrong magnetic order, or give one to a crystal that really has none."], "caution": "The crystal's structure or ground state is in some doubt; see the notes after the results.", "values": {"band_gap_eV": 3.32, "gap_type": "direct", "least_direct_gap_eV": 3.32, "band_gap_with_spin_orbit_eV": null}, "structure": {"cell": {"a": 7.773, "c": 11.677}, "sites": [["Rb", "4d", 0, 0.5, 0.25], ["Pa", "2a", 0, 0, 0], ["I", "4e", 0, 0, 0.2605], ["Br", "8h", 0.2525, 0.2525, 0]], "relaxed_in": "r²SCAN+rVV10", "starting_structure": "a calculated one from the Alexandria database"}, "ground_state": {"method": "r²SCAN+rVV10", "program": "dft", "energy_above_hull_meV_per_atom": 15, "band_gap_eV": 1.23, "band_gap_with_spin_orbit_eV": 1.04, "magnetic_order": "antiferromagnetic", "kind_of_order_is_decided_in_this_method": false}, "notes_on_the_results": {"notes": ["HSE06 with spin–orbit coupling isn't set up here for magnets. The change that the coupling makes in r²SCAN+rVV10 would leave a gap of 3.13 eV, but what it does to this partly filled shell there needn't hold in HSE06.", "The remaining notes are on the crystal's structure and ground state.", "The ground state's moments on protactinium are the spins alone, without the orbital moments that spin–orbit coupling brings. The real moments on protactinium, and their order, may be quite different, or they may vanish.", "The magnetic order is undecided, since the lowest states are too close to rank with confidence. The spins lie 7.8 Å or more apart and hardly couple, so they would be paramagnetic at all but the lowest temperatures.", "The gap depends on the order: in r²SCAN+rVV10 and on the same k-points, another state, with a net moment of 1.0 μB per formula unit, has a gap that is 0.08 eV narrower."]}, "run_times": {"this_property": ["HSE06 single point with band energies, 2 runs (18 atoms, 18 k-points, bands at 4 k-points, spin-polarised): 5.8 to 6.0 min each on 32 vCPUs (Intel Xeon).", "PBEsol+U single point, 2 runs (18 atoms, 4 k-points, spin-polarised): 20 to 26 s each on 4 vCPUs (Intel Xeon).", "PBEsol+U search for the lowest filling of the orbitals (18 atoms, 4 k-points, spin-polarised, light settings): 19 s on 4 vCPUs (Intel Xeon).", "Together these used 6.3 vCPU-hours."]}}